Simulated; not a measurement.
{"formula": "La3CoAlS7", "space_group": "P6_3", "property": "band gap", "method": {"name": "HSE06, without phonons or spin–orbit coupling", "program": "dft", "known_error": "In our tests on 44 magnetic insulators of 3d metals, HSE06 missed the measured gap, mostly an edge of absorption, by 0.7 eV on average, and was usually too wide."}, "notes": ["Whether the gap is direct is judged in the zone of the magnetic cell, which is twice as large as the crystal's primitive cell and folds its bands.", "HSE06 can open a false gap in a magnetic chalcogenide, pnictide or intermetallic compound of V, Cr, Fe, Co or Ni that is really a metal, or make a real gap far too wide: in one of our tests three times the measured one.", "Excitations within a partly filled d shell can absorb light far below this gap.", "The remaining notes are on the crystal's structure and ground state.", "r²SCAN can choose the wrong magnetic order, or give one to a crystal that really has none."], "caution": "The crystal's structure or ground state is in some doubt; see the notes after the results.", "values": {"band_gap_eV": 2.59, "gap_type": "indirect, but nearly direct", "least_direct_gap_eV": 2.61}, "structure": {"cell": {"a": 10.153, "c": 6.128}, "sites": [["La", "6c", 0.1438, 0.3742, 0], ["Co", "2a", 0, 0, 0.292], ["Al", "2b", "1/3", "2/3", 0.4225], ["S", "2b", "1/3", "2/3", 0.7845], ["S", "6c", 0.0892, 0.2271, 0.5614], ["S", "6c", 0.1003, 0.5791, 0.2786]], "relaxed_in": "r²SCAN", "starting_structure": "a calculated one from the Materials Project"}, "ground_state": {"method": "r²SCAN", "program": "dft", "energy_above_hull_meV_per_atom": 7, "band_gap_eV": 0.83, "magnetic_order": "antiferromagnetic"}, "notes_on_the_results": {"notes": ["The remaining notes are on the crystal's structure and ground state.", "In its magnetic order, a distortion shifts atoms by up to 0.04 Å, which is averaged out in the structure that is given."]}, "run_times": {"this_property": ["HSE06 single point with band energies, with its SCF unconverged, 2 runs (48 atoms, 9 k-points, bands at 1 k-point, spin-polarised): 97 s to 2.6 min each on 32 vCPUs (AMD EPYC).", "PBEsol+U single point, 2 runs (48 atoms, 3 k-points, spin-polarised): 34 to 60 s each on 4 vCPUs (AMD EPYC).", "PBEsol+U search for the lowest filling of the orbitals (48 atoms, 3 k-points, spin-polarised, light settings): 7.1 min on 4 vCPUs (AMD EPYC).", "HSE06 single point with band energies (48 atoms, 9 k-points, bands at 1 k-point, spin-polarised): 30 min on 32 vCPUs (Intel Xeon).", "Together these used 19 vCPU-hours."]}}